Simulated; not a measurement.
{"formula": "La4IrAl", "space_group": "F-43m", "property": "magnetic ground state among collinear orders", "method": {"name": "r²SCAN", "program": "dft", "known_error": "On metals with no moment on V to Ni or in an f shell in our tests, it told rightly whether a magnet has a net moment or is an antiferromagnet in 4 of 7, gave moments to 7 of 18 that have no magnetic order, and made weak magnets' moments several times too large. Its competing phases and elements may have used any of our builds. Put on one zero, their energies agreed within 0.13 meV per atom in nine of ten, but about one magnetic run in fifty ended in another state."}, "notes": ["The moments are spins alone, and a site's is that within a sphere whose radius is about 0.4 of its atom's shortest bond.", "A label such as La2 counts that element's sites, in the structure's order.", "The values with spin–orbit coupling rest on a further run, with no atom moved and the spins started along c. All the others leave it out.", "The polarisation is averaged over about 0.1 eV."], "caution": "Some of these results are doubtful; see the notes after them.", "values": {"magnetic_order": "ferromagnetic", "kind_of_order_is_decided_in_this_method": false, "net_moment_μB_per_formula_unit": 0.45, "magnetisation_T": 0.029, "site_moments_μB": {"La2": 0.16}, "spin_polarisation_at_fermi_level_percent": 32, "with_spin_orbit": {"sizes_of_spin_moments_μB": {"La": {"from": 0.01, "to": 0.15}}, "net_spin_moment_μB_per_formula_unit": 0.51}, "without_it_on_the_same_k_points": {"sizes_of_spin_moments_μB": {"La": {"from": 0.01, "to": 0.16}}, "net_spin_moment_μB_per_formula_unit": 0.55}, "list_of_orders": [{"order": "parallel spins", "energy_meV_per_magnetic_atom": 0}, {"order": "no moments", "energy_meV_per_magnetic_atom": 4.7}]}, "structure": {"cell": {"a": 14.155}, "sites": [["La", "16e", 0.0988, 0.0988, 0.0988], ["La", "24f", 0.3117, 0, 0], ["La", "24g", 0.5545, 0.25, 0.25], ["Ir", "16e", 0.8901, 0.8901, 0.8901], ["Al", "16e", 0.3227, 0.3227, 0.3227]], "relaxed_in": "r²SCAN", "starting_structure": "a calculated one from the Alexandria database"}, "ground_state": {"method": "r²SCAN", "program": "dft", "energy_above_hull_meV_per_atom": 4}, "notes_on_the_results": {"notes": ["By their coarse meshes of k-points, the list's energies can be several meV off.", "The magnetic order is undecided, since the lowest states are too close to rank with confidence. One of them has no moments, and the values are for another. DFT often gives a metal weak moments that the real one lacks, so this one's may not be real.", "This is the lowest state found from ten collinear starts. The list's distances and energies, per magnetic atom, are from rougher runs with fewer k-points, on the structure relaxed from parallel spins. With the full k-points, and relaxed only where that promised a gain, the best other state lies 3.3 meV per magnetic atom higher. The atoms that count as magnetic here are 3/8 of the La."]}}